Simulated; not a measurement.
{"formula": "Ca2Pd2Cu", "space_group": "Fdd2", "property": "plasma frequency and Fermi velocity", "method": {"name": "r²SCAN", "program": "The DFT code and BoltzTraP2 26.3.1", "known_error": "In our tests on 28 metals, its plasma frequencies missed the measured ones by 13% in the median and were mostly too high, most of all in the magnets Fe and FeSn, at 1.7 and 2.6 times the measured."}, "notes": ["BoltzTraP2 interpolated the bands from 1337 irreducible k-points. The sums over the Fermi surface are at 300 K, without spin–orbit coupling. The plasma frequency is Drude's, unscreened. All electrons are taken to have one mean free path λ, which isn't calculated. Correlations that make electrons heavier are left out."], "caution": "The crystal's structure or ground state is in some doubt; see the notes after the results.", "values": {"plasma_frequency_eV": 3.55, "rms_fermi_velocity_1e5_m_per_s": 5.33, "resistivity_times_mean_free_path_1e-16_ohm_m2": 21.7, "lowest_plasma_frequency_eV": 2.98, "highest_plasma_frequency_eV": 3.89, "resistivity_times_mean_free_path_along_best_axis_1e-16_ohm_m2": 17.8, "resistivity_times_mean_free_path_along_worst_axis_1e-16_ohm_m2": 29.6}, "structure": {"cell": {"a": 9.693, "b": 15.383, "c": 5.54}, "sites": [["Ca", "16b", 0.0795, 0.2016, 0], ["Pd", "16b", 0.0782, 0.1265, 0.4995], ["Cu", "8a", 0, 0, 0.2429]], "relaxed_in": "r²SCAN", "starting_structure": "a calculated one, made by putting other elements into a structure from the Materials Project or the Crystallography Open Database and relaxing it with the learned potential PET-OMat"}, "ground_state": {"method": "r²SCAN", "program": "dft", "energy_above_hull_meV_per_atom": 16, "magnetic_order": "none"}, "notes_on_the_results": {"notes": ["The plasma frequency is 3.89 eV along c, 3.73 along a and 2.98 along b, with a root mean square of 3.55. On their own k-mesh, these sums have 0.35 states per eV and atom at the Fermi level.", "The resistivity times λ is 17.8 × 10⁻¹⁶ Ω m² along c, 20.9 along a and 29.6 along b, with a harmonic mean of 21.7.", "The remaining notes are on the crystal's structure and ground state.", "The crystal lies 16 meV per atom above another structure of this formula, one built by analogy with a form of Ca₂Pd₂Ag, in space group Immm."]}, "run_times": {"this_property": ["r²SCAN single point with band energies, 8 runs (10 atoms, 240 k-points): from 20 s (bands at 195 k-points) to 47 s (bands at 485 k-points) on 16 vCPUs, summing to 4.1 min.", "BoltzTraP2, band interpolation and Boltzmann transport, 4 runs (10 atoms, 6 bands): from 4 s (72 irreducible k-points) to 11 s (1,337 irreducible k-points) on 4 vCPUs (AMD EPYC), summing to 25 s.", "Together these used 67 vCPU-minutes."]}}